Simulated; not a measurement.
{"formula": "BiZn2VO6", "space_group": "P-1", "property": "point defect", "of": {"defect": "Bi on Zn's site", "site": ["Zn", "2i", 0.2762, 0.9082, 0.5885]}, "method": {"name": "DD-RSH-CAM supercell at one k-point, with the atoms held where r²SCAN left them after a search in PBEsol, and corrected for its size", "program": "VASP 6.6.1, with our DFT code for the band gap and the permittivities, and pydefect 0.10.1 for the correction"}, "notes": ["Only the nearest neighbours are listed, so longer bonds may be left out."], "caution": "Some of these results are doubtful; see the notes after them.", "structure": {"cell": {"a": 5.725, "b": 6.863, "c": 6.897, "alpha": 80.32, "beta": 79.11, "gamma": 80.56}, "sites": [["Bi", "2i", 0.2157, 0.2963, 0.2147], ["Zn", "2i", 0.2762, 0.9082, 0.5885], ["Zn", "2i", 0.2792, 0.3876, 0.6719], ["V", "2i", 0.2284, 0.8052, 0.1148], ["O", "2i", 0.009, 0.3131, 0.8941], ["O", "2i", 0.135, 0.6605, 0.6209], ["O", "2i", 0.1393, 0.9848, 0.279], ["O", "2i", 0.3373, 0.9058, 0.8823], ["O", "2i", 0.3581, 0.1904, 0.494], ["O", "2i", 0.4448, 0.6222, 0.1944]], "relaxed_in": "r²SCAN", "starting_structure": "a calculated one from the Materials Project"}, "values": {"host_band_gap_eV": 5.18, "stable_charges": [3, 2, 1, 0], "further_charges_may_be_stable": true, "transition_levels": [{"charges": "+3/+2", "above_valence_band_eV": 1.49, "below_conduction_band_eV": 3.69}, {"charges": "+2/+1", "above_valence_band_eV": 1.53, "below_conduction_band_eV": 3.65}, {"charges": "+1/0", "above_valence_band_eV": null, "below_conduction_band_eV": null}]}, "ground_state": {"method": "r²SCAN", "program": "our DFT code", "energy_above_hull_meV_per_atom": 3, "magnetic_order": "none"}, "notes_on_the_results": {"notes": ["Charges from +3 to −1 were calculated, in a supercell of 80 atoms whose images lie 10.5 Å apart. There, at one mean-value k-point, away from Γ, VASP relaxed 19 defect structures with PBEsol, and then, with r²SCAN, the best at each charge that the defect held. A relaxation stops, often at its first step in the second functional, once it is predicted to gain under 4 meV more in the first or 8 meV in the second, and that gain is counted. One that runs out of steps may have up to 50 meV left. The size correction (after Kumagai and Oba) uses a static permittivity of 12.7 to 18.4 by axis. Of two sites it is on the one that is lowest at a charge of +3, by 0.91 eV in PBEsol. Its other charges were started only there, and on another site its levels may differ.", "VASP then ran DD-RSH-CAM on three of the defect's structures and on the perfect cell, with the atoms held. Those are the states that were stable in r²SCAN or might become so, and the hybrid hasn't tested any other charge. The valence-band top is the perfect cell's highest level, moved by r²SCAN's step from its k-point to the true top, and the gap of 5.2 eV is DD-RSH-CAM's by our DFT code. These values leave out spin–orbit coupling, which narrows the ground state's gap by 0.03 eV. DD-RSH-CAM's share of exact exchange falls from 100% at short range to 22% at long range, which is the inverse of the crystal's electronic permittivity, and is half way between at 0.4 Å. Where a band edge is made of d levels whose shell isn't full, DD-RSH-CAM's gap can be far too wide: by 1 to 3 eV in the monoxides from MnO to NiO (Liu et al., 2020, J. Phys.: Condens. Matter 32, 015502). In our tests it is 0.7 eV too wide in TiO₂, whose shell is empty, and in LiCoO₂, whose cobalt has no moment, it is 6.5 eV where HSE06 gives 4.2.", "As the Fermi level rises through the gap, the defect's charge goes from +3 to +2, then +1, then 0. (+3/+2) lies 1.49 eV above the valence-band top and 3.69 eV below the conduction-band bottom. (+2/+1) lies 1.53 eV above the valence-band top and 3.65 eV below the conduction-band bottom. (+1/0) isn't settled: at a charge of 0, its electron might trap itself in so polar a crystal, and no distortion that would trap it was calculated. It isn't known whether the defect can turn negative.", "Counting from the valence-band top, the study from r²SCAN's energies, in HSE06's gap of 4.0 eV, has (+3/+2) at 0.80 eV; (+2/+1) at 0.90 eV; (+1/0) not settled. That puts (+3/+2) 3.25 eV and (+2/+1) 3.14 eV below HSE06's conduction-band bottom.", "At a charge of +3, it has 6 O at 2.05 to 2.22 Å, where Zn had 5 O at 1.96 to 2.36 Å. At a charge of +2, with one unpaired electron and 57% of the atoms' spin on two O, it has 6 O at 2.16 to 2.36 Å, where Zn had 6 O at 1.96 to 2.42 Å. At a charge of +1, it has 6 O at 2.25 to 2.47 Å, where Zn had 6 O at 1.96 to 2.42 Å.", "At a charge of +3, DD-RSH-CAM leaves a force of 1.1 eV/Å, net of any in the perfect cell, on an atom, so that state might gain up to some tenths of an eV by relaxing.", "The charge +2 is stable by only 0.02 eV, which is within this method's error, so it may not be stable at all.", "The remaining notes are on the crystal's structure and ground state.", "Without spin–orbit coupling, a wide gap in r²SCAN of an oxide of Bi is typically within about 10% of the measured edge of absorption."], "on_the_method": {"known_error": "This sort of defect wasn't checked systematically, but donors' levels deeper than 0.1 eV were 0.4 eV from measured ones on average, and anion vacancies' 0.2 eV."}}, "run_times": {"this_property": ["Our DFT code, r²SCAN DFPT permittivity and Born charges with their ground state (20 atoms, 36 k-points, further k-points of its own for the field's response): 16 s on 16 vCPUs (AMD EPYC).", "Our DFT code, RPA@r²SCAN dielectric matrix at one q-point with its ground state (20 atoms, 2 k-points, 1,084 empty bands, 150 eV screening cutoff): 25 s on 16 vCPUs (AMD EPYC).", "Our DFT code, DD-RSH-CAM single point (20 atoms, 30 k-points): 1.8 min on 16 vCPUs (AMD EPYC).", "Our DFT code, DD-RSH-CAM's screened stand-in single point with band energies (20 atoms, 30 k-points, bands at 5 k-points): 2.1 min on 16 vCPUs (AMD EPYC).", "Our DFT code, r²SCAN single point (20 atoms, 36 k-points): 10 s on 4 vCPUs (Intel Xeon Platinum 8488C).", "Our DFT code, HSE06 single point with band energies (20 atoms, 30 k-points, bands at 5 k-points): 3.4 min on 16 vCPUs (Intel Xeon).", "Our DFT code, r²SCAN single point with band energies (20 atoms, 80 k-points, bands at 4 k-points): 7 s on 16 vCPUs (Intel Xeon).", "Our DFT code, r²SCAN DFPT Γ-point phonons, permittivity and Born charges with their ground state (20 atoms, 36 k-points, further k-points of its own for the field's response): 37 s on 16 vCPUs (AMD EPYC).", "pydefect, finite-size charge corrections, 23 runs: 2 to 4 s each on 4 vCPUs, summing to 56 s.", "Its runs, timed or not, include those on the perfect crystal, and the semilocal search for the defect's structures."]}}